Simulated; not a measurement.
{"property": "adsorption energy", "adsorbate": "EtOH", "adsorbate_name": "ethanol", "adsorbate_formula": "C2H6O", "surface": "bare TiC(100)", "series": ["Adsorption of water and the alcohols, ROH, on bare TiC(100), changing the group R", "Adsorption of EtOH on the bare (100) faces of cubic nitrides and carbides, changing the compound"], "definition": "The energy of the slab with one adsorbate, less those of the relaxed clean slab and the free adsorbate, so that a negative one means binding. It has no zero-point, thermal or spin–orbit term.", "method": "Plane-wave PAW DFT, with a dipole correction and Gaussian smearing of 0.2 eV, extrapolated to none. r²SCAN+rVV10 relaxed the slabs at a cutoff of 570 eV with a shifted 2×2 mesh, and their energies are single points with a Γ-centred 3×3 mesh. rev-vdW-DF2 and vdW-DF2 each relaxed the lowest structure and its references again, with no search of its own (so a looser form may be lower in it) and with the slab scaled to its own lattice, at 510 eV (570 for vdW-DF2). The free adsorbate is in a box, at Γ with 0.01 eV of smearing, relaxed from a conformer that the learned potential OrbMol chose. The DFT code's cutoffs are the middle of a smooth edge, and its single points have its search for lower electronic states. The slab's runs have no spin.", "slab": "The slab was cut from the bulk crystal, with 4 atomic layers. The lowest 2 are held at the bulk's places. Its cell has 52 Ti and 52 C, and one adsorbate on one side, which is 0.82 per nm².", "search": "The learned potential PET-MAD with D3 and another learned potential proposed poses from 240 starts and 48 further moves. DFT took a few steps in 10 trials, and went on to relax 4. The search was for the whole molecule, and didn't look for its reactions, whose products may lie much lower. Starts were put in contact, so a barrier may lie between the gas and a structure here.", "known_errors": "Against 5 measured energies of small molecules on RuO₂, IrO₂ and TiN, r²SCAN+rVV10 failed our check. It missed them by 0.47 eV on average (41% of their mean), mostly binding too strongly. The other methods' errors in the energies were 31% in rev-vdW-DF2, 17% in vdW-DF2 and 36% in RPBE. Against the RPA on its own structures, on Cu, Ru, Mo and TiN, r²SCAN+rVV10 bound molecules more strongly by 0.42 eV on average (44%, in 38 cases), and atoms and radicals by 0.45 eV (12%, in 17). rev-vdW-DF2 did so by 21% and 13%. In 70 random cases, two searches that were at least as thorough as this one differed by over 0.05 eV in five (by up to 1.2 eV, or about 50%), and in a sixth only one of them found a minimum with the molecule whole. So a lower structure is missed in a few per cent or more. In 25 cases, 1.3 to 2 times the area moved the energy by 0.02 eV on average (1%), and 0.19 at most. On ten metallic faces two more held layers moved CO's and O's energies by 0.06 eV on average (2%), and by 0.13 at most.", "adsorption_energy_eV": {"r²SCAN+rVV10": -0.87, "rev-vdW-DF2": -0.77, "vdW-DF2": -0.7}, "agreement": "The 3 functionals agree on the sign. They span 0.17 eV, or 20% of r²SCAN+rVV10's value.", "log10_of_the_desorption_rate_per_s": {"about": "Only an estimate, which takes the binding energy for the barrier. Its prefactor of 1e16 per second is assumed, and could be off by two or three powers of ten. Each 0.1 eV of error in the energy is about another, and r²SCAN+rVV10 mostly binds too strongly, so the true rate is probably higher, and may lie outside the range. A reaction may come first.", "150 °C": {"r²SCAN+rVV10": 6, "range_over_the_functionals": [6, 8]}, "300 °C": {"r²SCAN+rVV10": 8, "range_over_the_functionals": [8, 10]}}, "in_r²SCAN+rVV10": {"geometry": {"about": "A bond here is a distance within 0.4 Å of the sum of two covalent radii, or 0.3 Å with H.", "binding": "Its O is bonded to 1 Ti of the surface.", "bonds_to_the_surface": {"adsorbate O (which had bonds to 1 C and 1 H) to surface Ti (which had 5 C among its neighbours)": {"ang": [2.24], "bond_index_ICOBI": [0.25]}}, "height_of_its_lowest_O_over_the_outermost_C_and_Ti_ang": 2.27, "its_most_changed_bonds_free_and_adsorbed_ang": {"C–O": [[1.426, 1.441]]}, "angles_free_and_adsorbed_deg": {"at its bonded O": [[108.3], [109.8]]}, "largest_move_in_the_slab_but_for_H_ang": {"Ti": 0.09}, "shortest_distance_to_its_periodic_images_ang": 8.49}, "parts_of_the_energy_eV": {"straining_the_slab": 0.07, "straining_the_adsorbate": 0.02, "joining_the_two_in_those_shapes": -0.96}, "rVV10's_term_within_the_whole_eV": -0.23, "bader_charges_e": {"net_on_the_adsorbate's_atoms": -0.01, "at_its_closest_bonds_before_and_after": {"adsorbate O (which had bonds to 1 C and 1 H)": [-1.11, -1.17], "surface Ti (which had 5 C among its neighbours)": [1.78, 1.85]}}, "dipole_of_the_free_adsorbate_debye": 1.54, "work_function_clean_and_covered_eV": [4.51, 3.88], "d_band_centre_of_the_clean_site_from_the_fermi_level_eV": {"Ti": 1.78}, "structure": {"about": "In Å, from the slab's nearest atom, with z along the outward normal.", "cell_ang": [[11.016, 0.0, 0.0], [0.0, 11.016, 0.0], [0.0, 0.0, 28.0]], "adsorbate": ["C 0.03 0.69 4.55", "C 0.41 0.96 3.11", "O -0.15 -0.04 2.24", "H 0.37 -0.30 4.86", "H -1.05 0.75 4.69", "H 0.49 1.43 5.20", "H 0.08 1.95 2.78", "H 1.49 0.89 2.95", "H -1.12 -0.05 2.33"], "nearest_atoms_of_the_slab": ["Ti 0.00 0.00 0.00", "C -2.14 -0.43 0.03", "C -0.44 2.13 0.01", "C 2.12 0.43 0.02", "C 0.42 -2.14 0.00", "Ti -2.56 1.70 -0.10", "Ti 1.69 2.55 -0.10", "Ti -1.71 -2.55 -0.10", "Ti -0.86 4.24 -0.10", "Ti 2.54 -1.70 -0.10"]}}, "as_the_other_functionals_relaxed_it": {"rev-vdW-DF2": {"lattice_longer_by_percent": 0.0, "bond_from_its_O_to_Ti_ang": 2.26}, "vdW-DF2": {"lattice_longer_by_percent": 2.0, "bond_from_its_O_to_Ti_ang": 2.32}}, "orbital_levels_from_the_vacuum_eV": {"about": "An empty level within 1.2 eV of the vacuum is left out.", "r²SCAN+rVV10": {"free_adsorbate": {"highest_filled": -6.51}}}, "runs_below": "They are those on the slab with its adsorbate, and any that ran out of memory. The references' had like inputs, and are left out with their warnings. The first steps were stopped after six on purpose, which the DFT code can call a failure.", "run_times": ["relaxations with a learned potential, and not DFT (113 atoms): 28 s on one shared H100.", "search for poses with the learned potential PET-MAD-S 1.6.0 and D3 (113 atoms): 1,311 s on 16 vCPUs (Intel Xeon).", "r²SCAN+rVV10 first steps from several poses in the DFT code, 3 runs (113 atoms): 598 to 2,077 s each on 8 vCPUs (AMD EPYC, Intel Xeon).", "r²SCAN+rVV10 relaxation, 4 runs (113 atoms): 191 to 705 s each on 8 vCPUs (AMD EPYC, Intel Xeon).", "r²SCAN+rVV10 single point, 3 runs (113 atoms): 249 to 768 s each on 16 vCPUs (AMD EPYC, Intel Xeon).", "rev-vdW-DF2 relaxation (113 atoms): 1,276 s on 8 vCPUs (Intel Xeon).", "rev-vdW-DF2 single point (113 atoms): 102 s on 16 vCPUs (Intel Xeon).", "vdW-DF2 relaxation (113 atoms): 516 s on 8 vCPUs (Intel Xeon).", "vdW-DF2 single point (113 atoms): 127 s on 16 vCPUs (Intel Xeon).", "run in the DFT code that needed more memory: 390 s on 8 vCPUs (AMD EPYC)."]}